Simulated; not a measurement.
{"film": "amorphous In–Ga–Zn oxide (In:Ga:Zn = 1:3:6)", "defect": "one added H", "method": "Plane-wave PAW DFT in VASP 6.6.1, with the potentials In_d, Ga_d_GW, Zn, O and H, at 450 eV, in a periodic amorphous cell of about 72 metal atoms, made self-consistent at the one k-point (¼, ¼, ¼). Each run begins with a rough one in PBEsol, which in a charged cell gives a BRMIX warning, as it starts from neutral atoms. Every run is a single point at a structure that r²SCAN relaxed in our DFT code, in a cell that a learned potential had quenched. A defect's structure is a minimum from a search about one site. It needn't be the lowest there, nor its charge the stable one. The cell has one defect for about 100 O, and a uniform background cancels any charge. Its O are matched to the perfect film's by the least movement, which also names any vacant site, and a distance from the defect is from the nearest of that site and its H. The O K edge is the absorption of X-rays by one O's 1s electron, in the dipole approximation, as the mean of three polarisations. The cell is made self-consistent, without spin, with a whole 1s electron or half of one taken from that O and from the cell, in the meta-GGA r²SCAN or LAK. With that density held, the empty levels are found at four special k-points. A line's energy is its level, plus the cost in total energy of the whole hole in the same functional, plus one constant for each method, which puts crystalline ZnO's highest peak at 537.6 eV, the median of seven published spectra, which span 1.1 eV. Lines are Gaussians, 1 eV wide at half height, and there are no vibrations or excitations of a second electron. Everything is for 528 to 548 eV. The edge is where the cross-section first reaches 0.25 Mb, the mean energy is weighted by it, and a peak is a maximum that stands out by 3% of the highest. An initial-state shift is the depth of r²SCAN's 1s level with no hole, less the mean in the perfect cell. For that, the levels of the half of the atoms that lie furthest from the defect are aligned with the perfect cell's. The O is the hydroxyl's, or at a vacancy the one within 4 Å whose level the vacancy changes most, up or down. It's compared with the O at the same site of the perfect film. A film's spectrum would be the mean over all its O. The initial-state shifts aren't corrected for the charged defect's periodic images or background. In, Ga and Zn count as bonded to O within 2.65, 2.35 and 2.5 Å, and to H within 2.45, 2.2 and 2.25, and H to O within 1.3.", "film's_making": "The film is modelled by 8 cubic, periodic and stoichiometric cells of 154 atoms, with no surface and no hydrogen of their own. A learned potential cooled each from a melt, at 10 K/ps from 1,900 to 700 K, at no pressure. r²SCAN relaxed the cells to zero pressure, though a cube keeps a shear stress of about 1 GPa, and aged them: it put a vacancy (neutral, and +2) or a proton at each O, or a hydride beside each metal atom, relaxed, undid that and relaxed again, and kept any form that was over 0.04 eV lower with no O–O or metal–metal bond. A wider search can still find lower ones. A sputtered or ALD film isn't made so, and its structure may differ.", "known_errors": "At three sites in r²SCAN with a whole hole, a 3×3×3 mesh in place of the four k-points changed the cross-section by 1% on average, and moved the edge and peaks by at most 0.1 eV, though a faint peak can come or go. No larger cell was tried, and no second code has repeated a spectrum.", "lab_check": "Six measured peaks of crystalline β-Ga₂O₃, In₂O₃ and Mg(OH)₂ were compared with our nearest ones. On the scale that we had fixed beforehand, from the highest peaks of ZnO and MgO, r²SCAN's with a whole hole were 1.0 eV off on average, or 30% of the peaks' spacing, which misses our bar of 15%. That matched different peaks of MgO, so after seeing the spectra we set the scale here on ZnO alone. On it the miss is 0.5 eV (15%) with a whole hole in either functional, which is no fresh test. Half a hole does as well on the oxides, but gives no separate first peak in the hydroxide. The heights weren't checked, and we found no measured spectrum of a film like these or of a defect.", "series": "O K edges: added H atoms in amorphous In–Ga–Zn oxide (In:Ga:Zn = 1:3:6)", "cell": {"name": "cell 6, site 112", "atoms_with_no_defect": "In7 Ga21 Zn42 O84", "side_Å": 12.43, "film's_density_g/cm³": 5.44}, "charge": "+1", "hydrogen_is": "a hydroxyl", "atoms_within_4_Å_of_the_defect_or_described_below,_by_their_numbers_in_this_cell,_xyz_in_Å": "H 154: 0.00 0.00 0.00; O 76: 0.13 -0.06 0.99; O 144: 0.05 0.42 -1.55; Zn 34: 2.07 -0.19 -1.13; Zn 28: -1.67 -0.44 1.72; Zn 67: 0.72 1.87 1.48; Ga 22: -0.79 2.09 -1.30; Zn 37: 1.46 -1.53 1.54; O 121: -0.01 2.94 0.12; Zn 65: -1.08 -2.77 -0.04; O 94: -2.69 1.01 0.95; Ga 8: -0.61 -0.66 -2.91; O 120: -1.16 -2.10 -1.89; O 119: 2.94 -0.77 0.56; O 101: -2.66 -1.73 0.57; O 131: 0.80 -3.23 0.78; O 151: 2.12 -2.02 -1.78; O 112: 2.75 1.47 -1.88; O 149: -2.63 2.11 -1.45; O 71: 2.74 2.22 1.13; In 4: -3.67 0.02 -0.58; O 70: 1.06 -1.52 3.39; O 88: 0.61 2.05 3.34; O 82: -1.67 -0.72 3.56; Zn 32: 3.46 0.48 1.95", "O": "atom 76", "is": "a hydroxyl's O", "neighbours_(and_how_many_O_each_metal_has)": "Zn at 1.98 Å (4 O), Zn at 2.05 Å (4 O), Zn at 2.08 Å (4 O); H at 0.997 Å", "from_the_defect_Å": 1.0, "in_the_perfect_film": "Zn at 1.95 Å (4 O), Zn at 1.99 Å (4 O), Zn at 2.01 Å (4 O), Zn at 2.11 Å (4 O)", "moved_from_there_Å": 0.33, "initial-state_shift_in_r²SCAN_eV": 0.68, "of_which_the_change_from_the_perfect_film_eV": 0.55, "absorption_in_the_perfect_film": {"cross-section_in_Mb_at_every_0.5_eV_from_528_eV": {"r²SCAN, whole hole": "0.00 0.00 0.00 0.00 0.00 0.00 0.02 0.08 0.22 0.44 0.73 0.98 1.14 1.21 1.03 0.81 0.84 0.99 1.01 0.85 0.62 0.46 0.39 0.38 0.41 0.43 0.40 0.37 0.39 0.41 0.40 0.39 0.39 0.37 0.38 0.41 0.42 0.43 0.42 0.38 0.35", "r²SCAN, half a hole": "0.00 0.00 0.00 0.00 0.00 0.02 0.07 0.15 0.26 0.43 0.63 0.82 1.08 1.23 1.07 0.95 1.09 1.27 1.27 1.07 0.82 0.65 0.57 0.56 0.57 0.52 0.46 0.48 0.50 0.48 0.47 0.47 0.45 0.44 0.47 0.49 0.50 0.49 0.46 0.41 0.36", "LAK, whole hole": "0.00 0.00 0.00 0.00 0.00 0.01 0.03 0.10 0.25 0.46 0.74 0.97 1.14 1.19 0.97 0.77 0.82 0.97 0.96 0.80 0.58 0.43 0.38 0.38 0.40 0.41 0.38 0.35 0.38 0.40 0.39 0.37 0.36 0.35 0.37 0.41 0.42 0.43 0.41 0.38 0.34"}, "peaks_in_eV_(and_Mb)": {"r²SCAN, whole hole": "534.4 (1.21), 536.8 (1.02), 540.4 (0.43), 542.5 (0.41), 546.6 (0.44)", "r²SCAN, half a hole": "534.5 (1.23), 536.7 (1.30), 546.1 (0.50)", "LAK, whole hole": "534.3 (1.20), 536.7 (0.99), 540.3 (0.41), 542.5 (0.40), 546.5 (0.43)"}, "edge_eV": {"r²SCAN, whole hole": 532.08, "r²SCAN, half a hole": 531.97, "LAK, whole hole": 532.0}, "mean_energy_eV": {"r²SCAN, whole hole": 538.48, "r²SCAN, half a hole": 538.67, "LAK, whole hole": 538.43}}, "absorption_with_the_defect": {"cross-section_in_Mb_at_every_0.5_eV_from_528_eV": {"r²SCAN, whole hole": "0.00 0.00 0.00 0.00 0.00 0.00 0.00 0.00 0.01 0.03 0.08 0.17 0.30 0.49 0.69 0.92 1.01 0.92 0.87 0.93 1.14 1.40 1.43 1.15 0.94 0.86 0.69 0.54 0.49 0.48 0.47 0.48 0.48 0.43 0.40 0.41 0.42 0.45 0.46 0.43 0.39", "r²SCAN, half a hole": "0.00 0.00 0.00 0.00 0.00 0.00 0.00 0.01 0.02 0.06 0.11 0.18 0.28 0.39 0.55 0.77 0.84 0.79 0.77 0.91 1.10 1.21 1.19 1.09 0.97 0.96 1.02 1.02 0.92 0.83 0.78 0.74 0.63 0.56 0.55 0.55 0.57 0.60 0.56 0.54 0.46", "LAK, whole hole": "0.00 0.00 0.00 0.00 0.00 0.00 0.00 0.00 0.01 0.03 0.07 0.16 0.28 0.46 0.66 0.89 1.02 0.95 0.88 0.90 1.09 1.37 1.45 1.16 0.91 0.82 0.68 0.52 0.46 0.45 0.45 0.47 0.48 0.44 0.39 0.40 0.41 0.44 0.46 0.43 0.39"}, "peaks_in_eV_(and_Mb)": {"r²SCAN, whole hole": "535.9 (1.02), 538.8 (1.47), 546.8 (0.46)", "r²SCAN, half a hole": "536.0 (0.84), 538.6 (1.22), 541.2 (1.04), 546.4 (0.60)", "LAK, whole hole": "536.0 (1.02), 538.8 (1.47), 546.9 (0.46)"}, "edge_eV": {"r²SCAN, whole hole": 533.82, "r²SCAN, half a hole": 533.86, "LAK, whole hole": 533.88}, "mean_energy_eV": {"r²SCAN, whole hole": 539.82, "r²SCAN, half a hole": 540.49, "LAK, whole hole": 539.83}}, "change_from_the_perfect_film_eV": {"edge": {"r²SCAN, whole hole": 1.74, "r²SCAN, half a hole": 1.89, "LAK, whole hole": 1.88}, "mean energy": {"r²SCAN, whole hole": 1.34, "r²SCAN, half a hole": 1.82, "LAK, whole hole": 1.4}}, "run_times": ["r²SCAN ground state, with core levels and field gradients, in VASP, 2 runs (154 to 155 atoms): 319 to 434 s each on 16 vCPUs (AMD EPYC, Intel Xeon).", "r²SCAN single point with a core hole, and its absorption at that density, in VASP, 2 runs (154 to 155 atoms): 1,186 to 1,617 s each on 16 vCPUs (AMD EPYC).", "r²SCAN single point with half a core hole, and its absorption at that density, in VASP, 2 runs (154 to 155 atoms): 1,646 to 1,848 s each on 16 vCPUs (AMD EPYC).", "LAK single point with a core hole, and its absorption at that density, in VASP, 2 runs (154 to 155 atoms): 1,478 to 2,000 s each on 16 vCPUs (AMD EPYC).", "LAK ground state, with core levels and field gradients, in VASP, 2 runs (154 to 155 atoms): 502 to 616 s each on 16 vCPUs (AMD EPYC, Intel Xeon)."]}